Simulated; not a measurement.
{"formula": "Sc2Ni6B", "space_group": "Fm-3m", "property": "magnetic ground state among collinear orders", "method": {"name": "r²SCAN", "program": "dft", "known_error": "On metals of V to Ni other than oxides and halides in our tests, it told rightly whether a magnet has a net moment or is an antiferromagnet in 82 of 96, made strong magnets' net moments 14% too large on average, and gave moments to 13 of 22 that have no magnetic order. Its competing phases and elements may have used any of our builds. Put on one zero, their energies agreed within 0.13 meV per atom in nine of ten, but about one magnetic run in fifty ended in another state."}, "notes": ["The moments are spins alone, and a site's is that within a sphere whose radius is about 0.4 of its atom's shortest bond.", "The polarisation is averaged over about 0.1 eV.", "Moments that are too large can reverse the polarisation's sign, as they do in iron.", "In our tests r²SCAN made most magnetic metals' net moments too large, a few by over half. A weak moment can be several times too large, and even a large one may not be real."], "caution": "Some of these results are doubtful; see the notes after them.", "structure": {"cell": {"a": 7.511}, "sites": [["Sc", "8c", 0.25, 0.25, 0.25], ["Ni", "24e", 0.2613, 0, 0], ["B", "4a", 0, 0, 0]], "relaxed_in": "r²SCAN", "starting_structure": "a calculated one from the Open Quantum Materials Database"}, "values": {"magnetic_order": "ferromagnetic", "kind_of_order_is_decided_in_this_method": false, "net_moment_μB_per_formula_unit": 0.84, "magnetisation_T": 0.092, "site_moments_μB": {"Ni": 0.15}, "spin_polarisation_at_fermi_level_percent": 48, "list_of_orders": [{"order": "parallel spins", "energy_meV_per_magnetic_atom": 0}, {"order": "no moments", "energy_meV_per_magnetic_atom": 2.4}]}, "ground_state": {"method": "r²SCAN", "program": "dft", "energy_above_hull_meV_per_atom": 0}, "notes_on_the_results": {"notes": ["By their coarse meshes of k-points, the list's energies can be several meV off.", "The magnetic order is undecided, since the lowest states are too close to rank with confidence. One of them has no moments, and the values are for another. DFT often gives a metal weak moments that the real one lacks, so this one's may not be real.", "This is the lowest state found from seven collinear starts. The list's distances and energies, per Ni, are from rougher runs with fewer k-points, on the structure relaxed from parallel spins. With the full k-points, and relaxed only where that promised a gain, the best other state lies 3.3 meV per Ni higher."]}}